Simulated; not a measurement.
{"formula": "Zr2Co2In", "space_group": "Cmmm", "property": "Bader charges", "method": {"name": "r²SCAN, with Bader's analysis of the density", "program": "our DFT code", "known_error": "In our tests on over 100 crystals, our DFT code's and VASP's mean charges of an element differed by 0.01 e in the median, and by about 0.3 e at most, in perchlorates, where our DFT code's match a calculation with all the electrons."}, "notes": ["A Bader charge is not an oxidation state: in a salt it's usually smaller, and in an alloy it also counts how the atoms share the space.", "Our own script averages the atoms' charges, and gives any maximum of the density on a bond between two like atoms of a non-metal or metalloid to those atoms.", "Electrons between the atoms, as in an electride, count as an atom's unless the density has a maximum there.", "The remaining notes are on the crystal's structure and ground state.", "r²SCAN puts the magnetic metals Cr, Fe and Co too low in energy beside many of their compounds, so one that has been made can seem unstable, most of all where that element is among its competing phases.", "A non-collinear magnetic order, of which none was calculated, may be lower.", "r²SCAN can give a metal moments that are too large, or that the real one lacks, and can choose the wrong order."], "caution": "The crystal's structure or ground state is in some doubt; see the notes after the results.", "values": {"mean_charges_e": {"Zr": 1.4, "Co": -1.06, "In": -0.69}, "mean_basin_volumes_Å3": {"Zr": 15.2, "Co": 16.2, "In": 25.8}}, "structure": {"cell": {"a": 3.892, "b": 13.665, "c": 3.332}, "sites": [["Zr", "4i", 0, 0.1412, 0], ["Co", "4j", 0, 0.3017, 0.5], ["In", "2c", 0.5, 0, 0.5]], "relaxed_in": "r²SCAN", "starting_structure": "a calculated one from the Alexandria database"}, "ground_state": {"method": "r²SCAN", "program": "our DFT code", "energy_above_hull_meV_per_atom": 27, "magnetic_order": "antiferromagnetic"}, "notes_on_the_results": {"notes": ["The remaining notes are on the crystal's structure and ground state.", "Another structure of this formula, one from the Materials Project in space group P4/mbm, lies 26 meV per atom below the crystal.", "In its magnetic order, a distortion strains the crystal by up to 0.5% and shifts atoms by up to 0.03 Å, which is averaged out in the structure that is given."]}, "run_times": {"this_property": ["Our DFT code, r²SCAN single point with Bader charges (10 atoms, 640 k-points, spin-polarised): 50 s on 16 vCPUs (AMD EPYC)."]}}